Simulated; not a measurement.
{"formula": "LiGaAs2O7", "space_group": "C2", "property": "orbital make-up of the electronic states", "method": {"name": "r²SCAN, with Löwdin's projections of the states", "program": "our DFT code", "known_error": "In our tests on 61 crystals, our DFT code and VASP agreed within 0.05 eV on a centre and 1 point on a share nine times in ten, but another choice of orbitals often changes a share by 10 to 60% of itself, and typically moves a centre by 0.1 eV, or by 0.3 for an early metal's d and 0.7 for a metal's p."}, "notes": ["Our DFT code projects the states on free atoms' orbitals, made orthogonal by Löwdin's method, and our own script averages over energy, so counts and shares are approximate.", "A shell's centre is the mean energy of the middle 80% of its filled states, over all its element's atoms, and its marks are the means around their 10% and 90% points. Its count includes its share of the bonds, so a formally empty shell has one too.", "What a shell has below the lowest energy that is counted, as in the 2s bands of N, O and F, is left out, so its count can be short.", "Energies are from the valence-band top, and states are counted down to −12 eV, or −17 for Ga 4s and As 4s. A shell may have gaps between its marks, so its centre is a mean and needn't be a level. Weight in a distant band can pull a mark far out, and the centre too.", "The shares of the highest filled and the lowest empty state are means over any states that are degenerate with them. Those within 0.3 eV can differ, since a flatter band nearby can outweigh that state.", "The rest of the states lies in shells that aren't named, such as most elements' outer s, or in no orbital, as between the atoms. At the lowest empty state it is so large that the named shells are a poor description. Most metals' empty p shells aren't projected on, so their neighbours' counts and shares take in part of that weight.", "The remaining notes are on the crystal's structure and ground state.", "The gap in r²SCAN is typically 20 to 30% too narrow, by our tests."], "values": {"filled_shells": {"Ga 4s": {"electrons_per_atom": 0.5, "centre_eV": -6.57, "lower_mark_eV": -9.3, "upper_mark_eV": -3.1}, "Ga 4p": {"electrons_per_atom": 0.8, "centre_eV": -4.34, "lower_mark_eV": -7.6, "upper_mark_eV": -1.9}, "As 4s": {"electrons_per_atom": 0.5, "centre_eV": -8.68, "lower_mark_eV": -10.3, "upper_mark_eV": -5.7}, "As 4p": {"electrons_per_atom": 1.2, "centre_eV": -4.73, "lower_mark_eV": -7.2, "upper_mark_eV": -2.4}, "O 2p": {"electrons_per_atom": 5.0, "centre_eV": -2.28, "lower_mark_eV": -6.2, "upper_mark_eV": -0.4}}, "shares_within_0.3_eV_of_the_valence_band_top_percent": {"O 2p": 98, "the rest": 1}, "shares_within_0.3_eV_of_the_conduction_band_bottom_percent": {"As 4s": 26, "O 2p": 20, "Ga 4s": 14, "Ga 4p": 1, "the rest": 39}, "shares_of_the_highest_filled_state_percent": {"O 2p": 99, "the rest": 1}, "shares_of_the_lowest_empty_state_percent": {"As 4s": 25, "O 2p": 18, "Ga 4s": 15, "the rest": 42}}, "structure": {"cell": {"a": 6.654, "b": 8.191, "c": 4.703, "beta": 104.17}, "sites": [["Li", "2a", 0, 0, 0], ["Ga", "2a", 0, 0.3752, 0], ["As", "4c", 0.2151, 0.7152, 0.4065], ["O", "2b", 0, 0.8014, 0.5], ["O", "4c", 0.1067, 0.1946, 0.2736], ["O", "4c", 0.1631, 0.5308, 0.2633], ["O", "4c", 0.25, 0.3578, 0.8336]], "relaxed_in": "r²SCAN", "starting_structure": "a calculated one from the Materials Project"}, "ground_state": {"method": "r²SCAN", "program": "our DFT code", "energy_above_hull_meV_per_atom": 0, "magnetic_order": "none"}, "run_times": {"this_property": ["Our DFT code, r²SCAN single point with density of states (11 atoms, 150 k-points, 1,452-point k-mesh for the density of states): 27 s on 16 vCPUs (AMD EPYC)."]}}